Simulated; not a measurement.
{"formula": "RhPt2Cu5", "space_group": "I4/mmm", "property": "optical response and colour of a metal", "method": {"name": "r²SCAN", "program": "dft", "known_error": "In our tests on 21 metals, its reflectance near 633 nm missed the measured one by 4 percentage points in the median, but by 19 to 28 in copper, TiN and AuAl₂, and in an earlier test by 38 in VN."}, "notes": ["The spectrum is that of independent particles, without local fields or spin–orbit coupling. The free electrons' damping isn't calculated, but taken as 0.1 eV. The transitions between bands are smeared by 0.1 eV, and their lifetimes, which would smooth peaks and dips, are left out.", "A reflectance is a flat surface's at normal incidence, and the colour is that of its mirror reflection in daylight. They and ε are means over polarisations. The film is free-standing and has that mean ε, and the sunlight is AM1.5G. The sphere is far smaller than the wavelength, and a value for a range is a mean over photon energy.", "r²SCAN puts the filled d bands of Cu too high, so any transitions from them begin too low, in a true metal by some tenths of an eV.", "The lowest plasmon is taken as the first energy at which ε₁ rises through zero with an ε₂ under 2, or under 5 if that zero is sharp."], "values": {"unscreened_plasma_energy_of_free_electrons_eV": 5.43, "polarisation_of_plasmon_and_onset": "none, as they are those of the mean ε", "lowest_plasmon_eV": null, "interband_onset_eV": null, "reflectance_percent": {"450 nm": 59, "550 nm": 62, "633 nm": 68, "650 nm": 68}, "permittivity_at_633_nm": {"ε1": -12, "ε2": 17}, "interband_ε2": {"0.5 eV": 121, "0.75 eV": 58, "1 eV": 38, "1.25 eV": 27, "1.5 eV": 22, "2 eV": 16, "3 eV": 11, "5 eV": 5.1}, "plasmonic_quality_−ε1/ε2_at_633_nm": 0.69, "colour_CIELAB": {"L*": 83, "a*": 2, "b*": 4, "C*": 4}, "sunlight_absorbed_by_an_opaque_piece_percent": 29, "daylight_through_a_10_nm_film_percent": 26, "width_of_hyperbolic_range_eV": 0.0, "absorption_of_a_small_sphere_in_water_um2_per_um3": {"400 to 700 nm": 18, "700 to 1350 nm": 3.6}, "mean_interband_ε2_from_800_to_2500_nm": 46}, "structure": {"cell": {"a": 5.365, "c": 7.141}, "sites": [["Rh", "2a", 0, 0, 0], ["Pt", "4c", 0, 0.5, 0], ["Cu", "2b", 0, 0, 0.5], ["Cu", "8f", 0.25, 0.25, 0.25]], "relaxed_in": "r²SCAN", "starting_structure": "a calculated one from the Alexandria database"}, "ground_state": {"method": "r²SCAN", "program": "dft", "energy_above_hull_meV_per_atom": 63, "magnetic_order": "none"}, "notes_on_the_results": {"notes": ["The free electrons' plasma energy is 5.43 eV (5.4 across c and 5.5 along c). The mean ε₁ first rises through zero at 8.11 eV, but with an ε₂ of 3.3 that is too damped to count as a plasmon. With such a loss a zero counts only if its width is under a fifth of its energy, and this one's width is more than that energy. The mean ε has no plasmon up to 24 eV.", "The mean ε₂ of the transitions between bands is already over 1 at 0.3 eV, the lowest energy that is looked at, so no onset is given.", "The absorption of a small sphere of it in water has no strong, clear peak between 0.5 and 5 eV, but rises to 86 μm² per μm³ by 5 eV. The sphere's plasmon needs ε₁ near −3.5 and a small ε₂.", "From 5.40 eV to 5.83 eV, ε₁ is negative for one polarisation and positive for another, and that is the widest of several such stretches. But to count as hyperbolic it has to be larger in size than ε₂ in both, and no such range is 0.05 eV wide. Within that stretch it comes nearest at 5.68 eV, where ε is −0.77 + 5.7i across c and 0.33 + 5.4i along c."]}, "run_times": {"this_property": ["r²SCAN single point with independent-particle optics (8 atoms, 600 k-points, 124 bands, k·p interpolation between the k-points): 59 s on 4 vCPUs (AMD EPYC)."]}}